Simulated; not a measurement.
{"title": "On fluorinated wurtzite ZnO(10-10), with 11.9 F per nm², one Zn atom takes 2 tfac in exchange for the surface's halide", "sort": "ligand exchange", "process": "A model of a step in thermal atomic layer etching. Materials and reagents are varied systematically, so this pair needn't be a known or workable etch.", "surface": "fluorinated wurtzite ZnO(10-10), with 11.9 F per nm². The reacting atom is one of the top Zn atoms, chosen for its bonds to F. It starts with 4 F and 1 O as neighbours, of which no F is terminal.", "notation": "Each energy is that of its equation's right side less the left, so it's negative where energy is released. What isn't in square brackets is a gas. tfac is trifluoroacetylacetonate.", "series": [{"series": "On fluorides and fluorinated surfaces, a metal atom takes 2 tfac in exchange for the surface's halide", "what_changes": "the surface", "here": "fluorinated wurtzite ZnO(10-10), with 11.9 F per nm²"}, {"series": "On fluorinated wurtzite ZnO(10-10), with 11.9 F per nm², one Zn atom takes 2 of an anionic ligand in exchange for the surface's halide", "what_changes": "the ligand", "here": "tfac"}, {"series": "On fluorinated wurtzite ZnO(10-10), with 11.9 F per nm², one Zn atom takes one tfac after another", "what_changes": "their number", "here": 2}, {"series": "On fluorides and fluorinated surfaces, a metal atom takes as many tfac as its valence", "what_changes": "the surface", "here": "fluorinated wurtzite ZnO(10-10), with 11.9 F per nm²"}], "method": {"slab": "The slab was cut from the bulk crystal, with 4 bilayers, of which the lowest 2 are held. Some of the top layer's O were each exchanged for two F, at places that were sought with the learned potential PET-MAD and ranked in r²SCAN+rVV10. That layer is an oxyfluoride, with about a quarter of the F below the surface. Its back has the same ending, which is held too. For this record DFT relaxed all but the 72 held atoms of the slab's 144 (Zn₆₄O₄₈F₃₂), in a periodic cell of 12.23 by 12.23 Å at 116° (1.34 nm²) that is 32.5 Å high.", "dft": "Plane-wave PAW DFT in our DFT code, with a cutoff of 570 eV (around which the plane waves fade out), the Γ point alone, Gaussian smearing of 0.02 eV and a dipole correction. Each gas is one molecule in a box, at the same cutoff. Structures were converged on r²SCAN+rVV10's own forces, to 0.03 eV/Å unless a doubt says otherwise, by our optimiser, in which a learned potential only chooses the next point. Each energy is then a single point with a search for lower electronic states, magnetic ones included. The values in HSE06-D3(BJ), rev-vdW-DF2, RPBE and ωB97M-V are such single points on r²SCAN+rVV10's structures, and not those methods' own minima or saddles. RPBE has no dispersion term, so can put a state that dispersion binds, as it does a large adsorbed molecule, far too high.", "search": "Each changed surface was searched with the potential PET-MAD-S 1.6, learned from r²SCAN without spin, with D3(BJ) added, in 144 to 624 relaxations from random starts, short hot dynamics, ligands placed anew and hops of anions. Only forms in which every ligand is whole and bonded to the reacting atom, and no other metal atom has moved by over 1.6 Å, were counted. Those counts include a deeper search, from new starts and with more moves of anions, for the surface with 2 tfac on its Zn atom and 2 F fewer and the surface without its Zn atom and 2 F. The vacancy was also searched without the limit on moves, which gained 0.1 eV at most. More starts were then made from these states' forms and their relatives' (with other ligands, or more or fewer, on this slab or a like one), and most were first relaxed and ranked with a second learned potential. Such a start led DFT to the given form of [the surface with 1 tfac on its Zn atom and 1 F fewer] and [the surface with 2 tfac on its Zn atom and 2 F fewer]. This record's counts and times leave out that ranking, and the starts that weren't kept. Molecules' shapes and spins were searched with the learned potential OrbMol-v2. DFT relaxed the lowest one or few of each, and its own lowest is given. A lower form may exist."}, "known_errors": ["This sort missed our check against the temperatures at which chlorosilanes and TiCl₄ begin to etch fluoride powders, which tests only an order. Over 17 cases, the energy of an atom's whole removal from one flat face in r²SCAN+rVV10 put 28 of 38 like pairs (74%) in the measured order, where the mark was 75% and chance gives 50%. Those cases rest on seven slabs, and no other ligand or sort of surface was tested.", "A search with twice the effort and another seed led DFT to a form of one of the changed surfaces over 0.1 eV lower in 11 of 46 repeated cases (by up to 1.33 eV). Those repeats were made without any deeper search. On halides, slabs with 1.5 to 2.1 times the atoms changed 12 cases' energies by 0.076 eV on average (2.1% of their mean size), and by at most 0.22. VASP, on the same structures and where it found the same total moments, changed 26 cases' energies by 0.035 eV on average (1.3% of their mean size), and by at most 0.18. A finer k-mesh changed 24 cases' energies by 0.007 eV on average (0.2% of their mean size), and by at most 0.08.", "With two or more ligands on the atom, one search alone can miss a far lower form. ", "Molecules and crystals passed our check of the changes between like cases, against measured or tabulated enthalpies, which include the vibrations that these energies lack. r²SCAN+rVV10's mean errors, with their shares of the enthalpies' mean size, were 0.17 eV (5%) for 19 sublimations of halides, 0.10 eV (9%) for 13 gaseous dimers and adducts, 0.31 eV (33%) for 9 gas reactions that each exchange two to four F for Cl (half of it from InF₃ alone) and 0.33 eV (35%) for 4 reactions that form gaseous acetylacetonates. In the first two groups its values mostly lie above the enthalpies. On r²SCAN+rVV10's structures the four shares were 4, 8, 50 and 52% in HSE06-D3(BJ); 11, 10, 39 and 46% in rev-vdW-DF2; 43, 42, 41 and 53% in RPBE; 4, 5, 35 and 24% in ωB97M-V.", "Energies are electronic ones, extrapolated to no smearing, with no zero-point, thermal or entropy terms and no spin–orbit coupling. They hold for this slab and coverage, and the slab's size wasn't varied for this case.", "These are differences between minima. No barrier was calculated, nor any decomposition of the ligands, and each gas is the one written molecule, though some would condense or form larger ones."], "doubts": ["Some of these results are doubtful; see the notes after them."], "values": [{"quantity": "energy to take up the last ligand from its acid", "definition": "[the surface with 1 tfac on its Zn atom and 1 F fewer] + Htfac → [the surface with 2 tfac on its Zn atom and 2 F fewer] + HF", "eV": {"r²SCAN+rVV10": -0.21, "HSE06-D3(BJ)": 0.06, "ωB97M-V": -0.2}}, {"quantity": "energy for the atom to leave with its ligands", "definition": "[the surface with 2 tfac on its Zn atom and 2 F fewer] → [the surface without its Zn atom and 2 F] + Zn(tfac)₂", "eV": {"r²SCAN+rVV10": 2.75, "HSE06-D3(BJ)": 2.12, "rev-vdW-DF2": 1.73, "ωB97M-V": 2.68}}, {"quantity": "energy for the atom to leave as its plain halide", "definition": "[the starting surface] → [the surface without its Zn atom and 2 F] + ZnF₂", "eV": {"r²SCAN+rVV10": 2.76, "HSE06-D3(BJ)": 2.6, "rev-vdW-DF2": 2.21, "RPBE": 1.41, "ωB97M-V": 2.68}, "agreement": "The 4 methods with dispersion agree on the sign, and span 0.55 eV, or 20% of r²SCAN+rVV10's value. RPBE, without dispersion, has the same sign as r²SCAN+rVV10."}, {"quantity": "energy of the whole removal from this site", "definition": "[the starting surface] + 2 Htfac → [the surface without its Zn atom and 2 F] + Zn(tfac)₂ + 2 HF", "eV": {"r²SCAN+rVV10": 1.59, "HSE06-D3(BJ)": 1.43, "rev-vdW-DF2": 1.37, "RPBE": 0.84, "ωB97M-V": 1.44}, "agreement": "The 4 methods with dispersion agree on the sign, and span 0.22 eV, or 14% of r²SCAN+rVV10's value. RPBE, without dispersion, has the same sign as r²SCAN+rVV10."}], "notes": ["With 1 tfac, 1 of the surface's own O has changed site. That state's energy includes this, on which the methods can differ much.", "With 2 tfac, 1 of the surface's own F has gone to a new site, and that state's energy includes this, on which the methods can differ much.", "Around the vacancy, 1 of the surface's own O has changed site. That state's energy includes this, on which the methods can differ much."], "states": {"about": "All of these are r²SCAN+rVV10's, unless a key names another method. An atom's number is its place in the cell, and a bonded neighbour is any atom within about 1.3 times the sum of the covalent radii. A slab's gap and edges are those of the whole thin slab at its k-points, surface states and underside included, so they aren't the material's own. Where a molecule has no bound empty level, its LUMO is a state of its box. The dipole is the whole cell's, and is positive where its positive end is on top. Numbers differ from state to state. Positions are those of the reacting atom, its ligands and their bonded neighbours, or of the atoms around a vacancy, with the vacuum along +z.", "each": [{"state": "the starting surface", "formula": "Zn₆₄O₄₈F₃₂", "bonded_neighbours_Å": {"Zn131": "F139 1.92, F144 1.94, F122 2.08, F107 2.23, O117 2.01"}, "bonds_that_tie_it_to_the_surface_Å": {"Zn131": [1.92, 1.94, 2.01, 2.08, 2.23]}, "bader_charges_e": {"Zn131": 1.46}, "gap_eV": {"r²SCAN+rVV10": 1.79, "HSE06-D3(BJ)": 3.08}, "band_edges_from_the_vacuum_eV": {"r²SCAN+rVV10": {"highest_filled": -7.93, "lowest_empty": -6.14}, "HSE06-D3(BJ)": {"highest_filled": -8.88, "lowest_empty": -5.8}}, "dipole_e_Å": -0.04, "positions_Å": "F107 -1.09 4.79 15.83; O117 0.61 7.13 16.27; F122 1.87 4.48 16.88; Zn131 0.19 5.58 17.47; F139 -0.90 4.21 18.26; F144 0.99 6.71 18.82"}, {"state": "the surface with 1 tfac on its Zn atom and 1 F fewer", "formula": "Zn₆₄C₅H₄O₅₀F₃₄", "other_starts_relaxed_by_dft_lie_higher_by_eV": [0.44, 0.54, 0.6, 0.6], "bonded_neighbours_Å": {"Zn131": "O117 1.93, O144 2.02, O153 2.05, F122 2.00, F107 2.06"}, "bonds_that_tie_it_to_the_surface_Å": {"Zn131": [1.93, 2.0, 2.06]}, "ligands'_bonds_to_metal_atoms_Å": ["tfac: O144–Zn131 2.02, O153–Zn131 2.05, O153–Zn136 2.06"], "rise_from_its_starting_place_Å": -0.18, "bader_charges_e": {"Zn131": 1.42, "O144": -1.22, "O153": -1.23, "sum over the ligands": -0.65}, "gap_eV": {"r²SCAN+rVV10": 1.78, "HSE06-D3(BJ)": 3.06}, "dipole_e_Å": 0.83}, {"state": "the surface with 2 tfac on its Zn atom and 2 F fewer", "formula": "Zn₆₄C₁₀H₈O₅₂F₃₆", "other_starts_relaxed_by_dft_lie_higher_by_eV": [0.13, 0.13, 0.17, 0.18], "bonded_neighbours_Å": {"Zn131": "O117 1.93, O166 1.95, O157 1.99, O143 2.18, F107 2.22"}, "bonds_that_tie_it_to_the_surface_Å": {"Zn131": [1.93, 2.22]}, "ligands'_bonds_to_metal_atoms_Å": ["tfac: O143–Zn131 2.18, O143–Zn133 2.06, O152–Zn130 2.10, O152–Zn133 2.04", "tfac: O157–Zn131 1.99, C163–Zn136 2.15, O166–Zn131 1.95"], "rise_from_its_starting_place_Å": 0.12, "bader_charges_e": {"Zn131": 1.4, "O143": -1.24, "O152": -1.23, "O157": -1.21, "O166": -1.22, "sum over the ligands": -1.24}, "gap_eV": {"r²SCAN+rVV10": 1.86, "HSE06-D3(BJ)": 3.15}, "band_edges_from_the_vacuum_eV": {"r²SCAN+rVV10": {"highest_filled": -6.44, "lowest_empty": -4.58}, "HSE06-D3(BJ)": {"highest_filled": -7.34, "lowest_empty": -4.18}}, "dipole_e_Å": 1.11, "positions_Å": "F107 -1.06 4.66 16.05; O117 0.53 7.18 16.26; Zn130 3.41 11.09 17.35; Zn131 -0.08 5.93 17.59; Zn133 1.87 8.20 17.42; Zn136 -1.49 2.23 17.64; O143 0.73 7.43 18.95; C144 0.47 8.03 20.04; C145 -0.41 7.26 21.04; F146 -0.21 7.66 22.30; F147 -1.70 7.42 20.75; F148 -0.13 5.95 20.99; C149 0.86 9.30 20.42; C150 1.65 10.18 19.66; C151 1.83 11.56 20.18; O152 2.22 9.85 18.56; H153 0.51 9.66 21.37; H154 2.87 11.88 20.06; H155 1.23 12.24 19.56; H156 1.51 11.65 21.21; O157 -1.78 5.64 18.60; C158 -1.98 4.59 19.25; C159 -3.24 4.55 20.14; F160 -2.85 4.60 21.43; F161 -4.06 5.56 19.92; F162 -3.91 3.40 19.97; C163 -1.14 3.47 19.36; C164 0.29 3.59 19.21; C165 1.15 2.66 19.98; O166 0.84 4.48 18.52; H167 -1.46 2.72 20.08; H168 1.31 3.09 20.97; H169 0.67 1.69 20.11; H170 2.12 2.54 19.49"}, {"state": "Htfac", "formula": "C₅H₅O₂F₃", "bonded_neighbours_Å": {"H1": "O11 1.02"}, "bader_charges_e": {"H1": 0.65, "O11": -1.19}}, {"state": "HF", "formula": "HF", "bonded_neighbours_Å": {"H1": "F2 0.92"}, "bader_charges_e": {"H1": 0.72, "F2": -0.72}}, {"state": "the surface without its Zn atom and 2 F", "formula": "Zn₆₃O₄₈F₃₀", "other_starts_relaxed_by_dft_lie_higher_by_eV": [0.12, 0.54, 0.57], "bonded_neighbours_Å": {"F141": "Zn113 2.04, Zn101 2.05, Zn132 2.16", "F122": "Zn110 1.92, Zn115 1.98", "Zn113": "O126 1.84, O97 1.94, F124 1.99, F141 2.04", "Zn112": "O127 1.84, O95 1.94, F124 1.99, F106 2.04", "Zn101": "O99 1.93, O79 1.94, O76 1.96, F141 2.05", "Zn135": "O128 1.86, O120 1.96, F139 1.93, F106 2.23", "Zn91": "O78 1.94, O96 1.94, O76 1.95, F106 2.04", "O117": "Zn90 1.93, Zn109 1.94, Zn132 1.97, Zn130 2.05"}, "gap_eV": {"r²SCAN+rVV10": 1.8, "HSE06-D3(BJ)": 3.09}, "dipole_e_Å": 0.03, "positions_Å": "Zn91 -0.54 4.08 14.19; Zn101 1.22 6.85 14.25; Zn112 -2.98 5.39 16.13; Zn113 -1.09 8.41 16.19; O117 2.30 10.07 16.04; F122 2.46 4.15 17.10; Zn135 -1.55 2.36 17.23; F141 0.70 7.43 16.14"}, {"state": "Zn(tfac)₂", "formula": "ZnC₁₀H₈O₄F₆", "bonded_neighbours_Å": {"Zn1": "O25 1.93, O11 1.93, O2 1.93, O16 1.93"}, "bader_charges_e": {"Zn1": 1.4, "O2": -1.2, "O11": -1.22, "O16": -1.2, "O25": -1.22}, "homo_lumo_gap_eV": {"r²SCAN+rVV10": 3.53, "HSE06-D3(BJ)": 4.45}, "positions_Å": "Zn1 11.31 10.01 8.50; O2 12.25 8.39 8.02; C3 13.41 8.46 7.50; C4 13.98 7.06 7.20; F5 15.21 7.11 6.65; F6 14.06 6.34 8.33; F7 13.18 6.41 6.35; C8 14.17 9.57 7.19; C9 13.76 10.91 7.40; C10 14.68 12.02 7.01; O11 12.65 11.26 7.91; H12 15.14 9.41 6.75; H13 14.84 12.67 7.87; H14 15.63 11.67 6.63; H15 14.18 12.63 6.25; O16 10.76 10.18 10.35; C17 9.55 10.39 10.65; C18 9.34 10.50 12.16; F19 9.71 9.36 12.77; F20 10.08 11.50 12.66; F21 8.06 10.74 12.50; C22 8.45 10.51 9.81; C23 8.50 10.43 8.40; C24 7.24 10.58 7.61; O25 9.56 10.23 7.72; H26 7.49 10.69 10.27; H27 7.08 9.66 7.04; H28 7.36 11.39 6.89; H29 6.37 10.77 8.24"}, {"state": "ZnF₂", "formula": "ZnF₂", "bonded_neighbours_Å": {"Zn1": "F3 1.71, F2 1.71"}, "bader_charges_e": {"Zn1": 1.36, "F3": -0.68}}]}, "notes_on_the_results": {"doubts": ["In the surface with 2 tfac on its Zn atom and 2 F fewer the ligands come within 2.5 Å of their periodic images, so its energy is that of a crowded layer."]}, "run_times": ["r²SCAN+rVV10 relaxation in our DFT code, with the learned potential PET-MAD choosing the steps, 18 runs (141 to 170 atoms): 41 to 476 s each on 16 vCPUs (AMD EPYC, AMD EPYC 9755, Intel Xeon, Intel Xeon 6975P-C).", "r²SCAN+rVV10 single point in our DFT code, with a search for lower electronic states, 18 runs (141 to 170 atoms): 67 to 226 s each on 16 vCPUs (AMD EPYC, AMD EPYC 9755, Intel Xeon, Intel Xeon 6975P-C).", "search for low forms with the learned potential PET-MAD and D3(BJ), 8 runs (141 to 170 atoms): 1,635 to 4,819 s each on 16 vCPUs (AMD EPYC, Intel Xeon).", "search for low forms with the learned potential PET-MAD and D3(BJ) (144 atoms): 1,918 s on 32 vCPUs (AMD EPYC).", "rev-vdW-DF2 single point in our DFT code, with a search for lower electronic states, 5 runs (141 to 170 atoms): 48 to 196 s each on 16 vCPUs (AMD EPYC, AMD EPYC 9755, Intel Xeon 6975P-C).", "RPBE single point in our DFT code, with a search for lower electronic states, 5 runs (141 to 170 atoms): 33 to 122 s each on 16 vCPUs (AMD EPYC, AMD EPYC 9755, AMD EPYC 9R45).", "HSE06-D3(BJ) single point in our DFT code, with a search for lower electronic states (144 atoms): 15 s on one H200.", "ωB97M-V single point in our DFT code, with a search for lower electronic states (144 atoms): 29 s on one H200.", "HSE06-D3(BJ) single point in our DFT code, with a search for lower electronic states, 2 runs (157 to 170 atoms): 20 to 32 s each on one H100.", "ωB97M-V single point in our DFT code, with a search for lower electronic states, 2 runs (157 to 170 atoms): 41 to 44 s each on one H100.", "search for a molecule's low forms with the learned potential OrbMol-v2, 4 runs (2 to 29 atoms): 10 to 111 s each on 8 vCPUs (AMD EPYC, Intel Xeon).", "r²SCAN+rVV10 relaxation of a molecule in our DFT code, with the learned potential OrbMol-v2 choosing the steps, 4 runs (2 to 29 atoms): 12 to 58 s each on 16 vCPUs (AMD EPYC).", "r²SCAN+rVV10 single point of a molecule in our DFT code, with a search for lower electronic states, 2 runs (15 to 29 atoms): 43 to 62 s each on 16 vCPUs (AMD EPYC).", "rev-vdW-DF2 single point of a molecule in our DFT code, with a search for lower electronic states, 2 runs (15 to 29 atoms): 20 to 43 s each on 16 vCPUs (AMD EPYC).", "RPBE single point of a molecule in our DFT code, with a search for lower electronic states, 2 runs (15 to 29 atoms): 10 to 28 s each on 16 vCPUs (AMD EPYC).", "HSE06-D3(BJ) single point of a molecule in our DFT code, with a search for lower electronic states, 2 runs (15 to 29 atoms): 12 to 19 s each on one H200.", "ωB97M-V single point of a molecule in our DFT code, with a search for lower electronic states, 2 runs (15 to 29 atoms): 22 to 31 s each on one H200.", "r²SCAN+rVV10 single point of a molecule in our DFT code, with a search for lower electronic states, 2 runs (2 to 3 atoms): 30 to 32 s each on 8 vCPUs (AMD EPYC).", "rev-vdW-DF2 single point of a molecule in our DFT code, with a search for lower electronic states, 2 runs (2 to 3 atoms): 16 to 18 s each on 8 vCPUs (AMD EPYC).", "RPBE single point of a molecule in our DFT code, with a search for lower electronic states, 2 runs (2 to 3 atoms): 9 to 10 s each on 8 vCPUs (AMD EPYC).", "HSE06-D3(BJ) single point of a molecule in our DFT code, with a search for lower electronic states, 2 runs (2 to 3 atoms): 19 to 22 s each on 8 vCPUs (AMD EPYC).", "ωB97M-V single point of a molecule in our DFT code, with a search for lower electronic states, 2 runs (2 to 3 atoms): 60 to 66 s each on 8 vCPUs (AMD EPYC).", "HSE06-D3(BJ) single point in our DFT code, with a search for lower electronic states, 2 runs (141 atoms): 345 to 509 s each on 16 vCPUs (AMD EPYC, Intel Xeon).", "ωB97M-V single point in our DFT code, with a search for lower electronic states, 2 runs (141 atoms): 937 to 1,202 s each on 16 vCPUs (AMD EPYC)."]}